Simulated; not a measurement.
{"formula": "SnS", "space_group": "Cmcm", "property": "point defect", "of": {"defect": "interstitial Sn"}, "method": {"name": "HSE06 supercell at one k-point, with the atoms held where r²SCAN+rVV10 left them after a search in PBEsol, and corrected for its size", "program": "VASP 6.6.1, with our DFT code for the band gap and the permittivities, and pydefect 0.10.1 for the correction", "known_error": "This sort of defect wasn't checked systematically, but donors' levels deeper than 0.1 eV were 0.3 eV from measured ones on average, and anion vacancies' 0.5 eV."}, "notes": ["Only the nearest neighbours are listed, so longer bonds may be left out.", "A shallow level's depth isn't the hybrid's own, since the model takes its mass and permittivity from the study in r²SCAN.", "The remaining notes are on the crystal's structure and ground state.", "A real form can lie above another if it is made at high pressure or temperature. DFT can also misrank two forms, as r²SCAN puts rutile above anatase, and hcp Co above bcc."], "caution": "Some of these results are doubtful; see the notes after them.", "values": {"host_band_gap_eV": 0.56, "stable_charges": [2, 1, 0], "further_charges_may_be_stable": true, "transition_levels": [{"charges": "+2/+1", "above_valence_band_eV": 0.56, "below_conduction_band_eV": 0.0, "kind": "shallow donor"}, {"charges": "+1/0", "above_valence_band_eV": 0.56, "below_conduction_band_eV": 0.0, "kind": "shallow donor"}]}, "structure": {"cell": {"a": 4.062, "b": 11.565, "c": 4.063}, "sites": [["Sn", "4c", 0, 0.1251, 0.25], ["S", "4c", 0, 0.3476, 0.25]], "relaxed_in": "r²SCAN+rVV10", "starting_structure": "a calculated one from the Materials Project"}, "ground_state": {"method": "r²SCAN+rVV10", "program": "our DFT code", "energy_above_hull_meV_per_atom": 23, "magnetic_order": "none"}, "notes_on_the_results": {"notes": ["By its imaginary polar vibration the perfect crystal would distort at 0 K, and these numbers are for the undistorted form.", "Charges from +4 to 0 were calculated, in a supercell of 48 atoms whose images lie 11.6 Å apart. There, at one mean-value k-point, away from Γ, VASP relaxed 22 defect structures with PBEsol, and then, with r²SCAN+rVV10, the best at each charge that the defect held. A relaxation stops, often at its first step in the second functional, once it is predicted to gain under 4 meV more in the first or 8 meV in the second, and that gain is counted. One that runs out of steps may have up to 50 meV left. The size correction (after Kumagai and Oba) uses a static permittivity taken as 20 to over 200 by axis. In our DFT code's perturbation theory with r²SCAN a polar vibration is imaginary, at 97i cm⁻¹, so the crystal has no static permittivity of its own, and that vibration is taken as real and very soft.", "VASP then ran HSE06 on three of the defect's structures and on the perfect cell, with the atoms held. Those are the states that were stable in r²SCAN or might become so, and the hybrid hasn't tested any other charge. The valence-band top is the perfect cell's highest level, moved by r²SCAN's step from its k-point to the true top, and the gap of 0.6 eV is HSE06's by our DFT code. These values leave out spin–orbit coupling, which narrows the ground state's gap by 0.02 eV.", "As the Fermi level rises through the gap, the defect's charge goes from +2 to +1, then 0. (+2/+1) is shallow: no deeper state of its electron was found, and a hydrogen-like model with a calculated band mass of 0.22 free-electron masses binds it by under 0.01 eV. (+1/0) is shallow: no deeper state of its electron was found, and a hydrogen-like model with a calculated band mass of 0.22 free-electron masses binds it by under 0.01 eV. No negative state was found to be stable in the gap.", "Counting from the valence-band top, the study from r²SCAN+rVV10's energies, in the same gap, has (+2/+1) shallow, under 0.01 eV from the conduction-band bottom by a hydrogen-like model; (+1/0) shallow, under 0.01 eV from the conduction-band bottom by a hydrogen-like model.", "At a charge of +2, it has 3 S at 2.64 to 2.72 Å and 2 Sn at 2.79 to 3.05 Å, and one Sn atom has moved 1.1 Å away from it.", "In HSE06 some of the charge is in a band at a charge of +1, so that state is left out.", "No run was made at a negative charge, since the search stops where PBEsol shows no level of the defect's own for more electrons, so such a state isn't ruled out.", "These further numbers aren't settled. A state at a charge of +1 isn't counted, since some of the charge is in a band. If it is counted, then by HSE06's own states, at +2, +1 and 0, (+2/+1) lies 0.48 eV inside the conduction band. The energy of so spread an electron depends on the cell. At its one k-point, the perfect crystal's lowest empty level lies 0.75 eV above the conduction-band bottom, and the electron gains up to 0.11 eV by exchange with itself.", "The remaining notes are on the crystal's structure and ground state.", "The crystal lies 23 meV per atom above another structure of this formula, a measured one (COD 8104281) in space group Pnma.", "In r²SCAN+rVV10, a gap as narrow as this crystal's is often half the real one, or less."]}, "run_times": {"this_property": ["Our DFT code, r²SCAN single point, 2 runs (4 atoms): 3 s (120 k-points) and 7 s (400 k-points) on 4 vCPUs (AMD EPYC).", "Our DFT code, r²SCAN single point with band energies, 5 runs (4 atoms): from 5 s (240 k-points, bands at 10 k-points) to 8 s (240 k-points, bands at 239 k-points) on 4 vCPUs (AMD EPYC), summing to 30 s.", "Our DFT code, HSE06 single point with band energies (4 atoms, 300 k-points, bands at 5 k-points): 54 s on 16 vCPUs (Intel Xeon).", "Our DFT code, r²SCAN DFPT Γ-point phonons, permittivity and Born charges with their ground state (4 atoms, 240 k-points, 750-point k-mesh for the density and further k-points of its own for the field's response): 36 s on 16 vCPUs (AMD EPYC).", "pydefect, finite-size charge corrections, 22 runs: 2 to 3 s each on 4 vCPUs (AMD EPYC), summing to 59 s.", "Its runs, timed or not, include those on the perfect crystal, and the semilocal search for the defect's structures."]}}